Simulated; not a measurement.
{"formula": "SmNi2As2", "space_group": "P4/nmm", "property": "electric field gradients and quadrupole couplings", "method": {"name": "r²SCAN", "program": "our DFT code", "known_error": "In our tests on 74 crystals, 83 quadrupole couplings of various elements lay typically 10% from the measured ones, and within 25% four times in five, though small ones can be far off."}, "notes": ["The gradients are for atoms at rest. Vzz is the tensor's principal value of largest size. A coupling is the size of eQVzz/h, for the isotope's tabulated quadrupole moment Q (Stone, IAEA, INDC(NDS)-0833, 2021). A site's number counts its element's sites in the structure's order.", "In our tests on five metals of lanthanides with 4f in the core, each relaxed in both codes, our DFT code's and VASP's gradients at atoms other than the lanthanide and Pt differed by up to a quarter, and small ones and their asymmetries by more.", "Any hyperfine field from the 4f moments of Sm is left out.", "The remaining notes are on the crystal's structure and ground state.", "Sm is calculated as trivalent, with its 4f electrons held in the core, so their moment and levels are left out. Its PAW file is pslibrary's, regenerated with an added f projector that was set by agreement with VASP."], "caution": "Some of these results are doubtful; see the notes after them.", "structure": {"origin_choice": 2, "cell": {"a": 4.17, "c": 9.323}, "sites": [["Sm", "2c", 0.25, 0.25, 0.2475], ["Ni", "2a", 0.75, 0.25, 0], ["Ni", "2c", 0.25, 0.25, 0.6182], ["As", "2b", 0.75, 0.25, 0.5], ["As", "2c", 0.25, 0.25, 0.8709]], "relaxed_in": "r²SCAN", "starting_structure": "a calculated one from the Materials Project"}, "values": {"sites": {"Sm": {"Vzz_1e21_V_per_m2": null}, "Ni1": {"Vzz_1e21_V_per_m2": 0.29, "asymmetry": 0.0, "isotope": "61Ni", "quadrupole_coupling_size_MHz": 1.15, "highest_NQR_line_MHz": 0.575}, "Ni2": {"Vzz_1e21_V_per_m2": null}, "As1": {"Vzz_1e21_V_per_m2": -10.8, "asymmetry": 0.0, "Vzz_axis": "along c", "isotope": "75As", "quadrupole_coupling_size_MHz": 81.4, "highest_NQR_line_MHz": 40.7}, "As2": {"Vzz_1e21_V_per_m2": 0.46, "asymmetry": 0.0, "Vzz_axis": "along c (towards a neighbouring Ni)", "isotope": "75As", "quadrupole_coupling_size_MHz": 3.45, "highest_NQR_line_MHz": 1.72}}}, "ground_state": {"method": "r²SCAN", "program": "our DFT code", "energy_above_hull_meV_per_atom": 6, "magnetic_order_without_4f_moments": "none"}, "notes_on_the_results": {"notes": ["In 10²¹ V/m², Vzz comes out as +0.03 (asymmetry 0.00) at Sm. That isn't given as a value, since the 4f electrons are frozen as a round shell, which leaves out their own gradient.", "In 10²¹ V/m², Vzz comes out as −0.13 (asymmetry 0.00) at Ni2. That isn't given as a value, since it changes much with the k-points.", "By Löwdin's projections, As1's p orbital along the axis of Vzz holds 1.35 electrons, and the two across it 1.16 each on average; As2's p orbital along the axis of Vzz holds 1.30 electrons, and the two across it 1.31 each on average. These counts move charge from anions to cations, so they compare only between sites with like neighbours, and to about 0.03 electron. In our tests an imbalance of under 0.2 electron followed the gradient poorly.", "The gradient at Ni1 is less sure than the known error says. In our repeats of gradients over 0.3 × 10²¹ V/m² that passed our other checks, our DFT code's and VASP's sizes differed by over a quarter at 17 of 48 sites of Ni and 12 of 44 of Ir, against 4% of all others.", "At Ni1, a coarser mesh of k-points may change the gradient by up to a quarter, or by 0.04 × 10²¹ V/m² where it is small.", "The remaining notes are on the crystal's structure and ground state.", "Learned potentials relaxed some other structures of this formula and put them higher, and DFT didn't calculate them, so one may still be lower."]}, "run_times": {"this_property": ["Our DFT code, r²SCAN single point with electric field gradients (10 atoms, 2,352 k-points): 21 s on 16 vCPUs (AMD EPYC).", "Our DFT code, r²SCAN single point with electric field gradients (10 atoms, 1,152 k-points): 53 s on 4 vCPUs (AMD EPYC).", "Our DFT code, r²SCAN single point (10 atoms, 576 k-points): 43 s on 4 vCPUs (AMD EPYC).", "Together these used 12 vCPU-minutes."]}}